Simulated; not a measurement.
{"formula": "Li3Pa3ZrSe8", "space_group": "R-3m", "property": "magnetic ground state among collinear orders", "method": {"name": "r²SCAN", "program": "dft", "known_error": "On compounds of Ce, Yb and the actinides in our tests, it told rightly whether a magnet has a net moment or is an antiferromagnet in 29 of 41, and gave moments to 30 of 43 that have no magnetic order. Its competing phases and elements may have used any of our builds. Put on one zero, their energies agreed within 0.13 meV per atom in nine of ten, but about one magnetic run in fifty ended in another state."}, "notes": ["The moments are spins alone, and a site's is that within a sphere whose radius is about 0.4 of its atom's shortest bond.", "The values with spin–orbit coupling rest on a further run, with no atom moved and the spins started along c. All the others leave it out.", "Few compounds of Pa have been made, so a missing competing phase is likelier than usual.", "A partly filled 5f shell has several states in r²SCAN, and a calculation can end in one that is up to 0.1 eV per atom above the lowest, with another gap and another ranking of the magnetic orders.", "The moments on protactinium are the spins alone, without the orbital moment, which opposes the spin and is usually as large or larger. The real moments on protactinium, and their order, may be quite different, or they may vanish.", "r²SCAN puts the filled 5f levels of protactinium too high and the empty ones too low, which can close a gap.", "r²SCAN can give a metal moments that are too large, or that the real one lacks, and can choose the wrong order."], "caution": "Some of these results are doubtful; see the notes after them.", "structure": {"cell": {"a": 8, "c": 19.989}, "sites": [["Li", "9d", 0.5, 0, 0.5], ["Pa", "9e", 0.5, 0, 0], ["Zr", "3a", 0, 0, 0], ["Se", "6c", 0, 0, 0.2444], ["Se", "18h", 0.1592, 0.8408, 0.083]], "relaxed_in": "r²SCAN", "starting_structure": "a calculated one from the Alexandria database"}, "values": {"magnetic_order": "antiferromagnetic", "kind_of_order_is_decided_in_this_method": true, "net_moment_μB_per_formula_unit": 0.0, "site_moments_μB": {"Pa": [1.23, -1.23], "Zr": [0.41, -0.41]}, "with_spin_orbit": {"sizes_of_spin_moments_μB": {"Pa": 1.14, "Zr": 0.44}}, "without_it_on_the_same_k_points": {"sizes_of_spin_moments_μB": {"Pa": 1.23, "Zr": 0.42}}, "list_of_orders": [{"order": "the ground state's order (spins opposed in none of the Pa–Pa pairs at 4.00 Å and all at 7.05 Å)", "energy_meV_per_magnetic_atom": -5.3}, {"order": "parallel spins", "energy_meV_per_magnetic_atom": 0}, {"order": "spins opposed in 1/3 of the Pa–Pa pairs at 4.00 Å and 5/6 at 7.05 Å", "energy_meV_per_magnetic_atom": 63}, {"order": "spins opposed in 1/3 of the Pa–Pa pairs at 4.00 Å and 2/3 at 7.05 Å", "energy_meV_per_magnetic_atom": 63}]}, "ground_state": {"method": "r²SCAN", "program": "dft", "energy_above_hull_meV_per_atom": 41}, "notes_on_the_results": {"notes": ["By their coarse meshes of k-points, the list's energies can be several meV off.", "Spins are parallel out to 6.93 Å, and opposed in all of the Pa–Pa pairs at 7.05 Å and in all of the Pa–Zr pairs at 7.05 Å. The spins form alternating (001) layers, 6.7 Å apart.", "This is the lowest state found from 14 collinear starts. The list's distances and energies, per Pa or Zr atom, are from rougher runs with fewer k-points, on the structure relaxed from parallel spins. With the full k-points, and relaxed only where that promised a gain, this state lies 5.4 meV per Pa or Zr atom below parallel spins. Relaxing this order promised next to no gain, so its structure is the one to which the parallel start relaxed. The list leaves out further states, from +83 up.", "Spin–orbit coupling takes the ground state's density of states at the Fermi level from 0.49 to 0.80 per eV per atom. So large a change may come from a sharp peak, and is then unreliable."]}}